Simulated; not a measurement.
{"formula": "Er2HfS5", "space_group": "Pnma", "property": "point defect", "of": {"defect": "S vacancy", "site": ["S", "8d", 0.0956, 0.036, 0.6598]}, "method": {"name": "DD-RSH-CAM supercell at one k-point, with the atoms held where r²SCAN left them after a search in PBEsol, and corrected for its size", "program": "VASP 6.6.1, with our DFT code for the band gap and the permittivities, and pydefect 0.10.1 for the correction", "known_error": "Seven anion vacancies' levels were 0.2 eV from measured ones on average."}, "notes": ["The remaining notes are on the crystal's structure and ground state.", "Er is calculated as trivalent, with its 4f electrons held in the core, so their moment and levels are left out. Its PAW file is pslibrary's, regenerated with an added f projector that was set by agreement with VASP.", "The gap in r²SCAN is typically 20 to 30% too narrow, by our tests.", "The ground state's values with spin–orbit coupling are our DFT code's without it, plus the changes that VASP finds in r²SCAN, since our DFT code can't add it with our PAW files that hold 4f electrons in the core."], "caution": "Some of these results are doubtful; see the notes after them.", "values": {"stable_charges": null, "transition_levels": null}, "structure": {"cell": {"a": 11.498, "b": 7.657, "c": 7.207}, "sites": [["Er", "8d", 0.1793, 0.003, 0.0191], ["Hf", "4c", 0.4951, 0.25, 0.0757], ["S", "4c", 0.2078, 0.25, 0.3081], ["S", "4c", 0.3193, 0.25, 0.8299], ["S", "4c", 0.497, 0.25, 0.4485], ["S", "8d", 0.0956, 0.036, 0.6598]], "relaxed_in": "r²SCAN", "starting_structure": "a calculated one from the Materials Project"}, "ground_state": {"method": "r²SCAN", "program": "our DFT code", "energy_above_hull_meV_per_atom": 25, "magnetic_order_without_4f_moments": "none"}, "notes_on_the_results": {"notes": ["Charges from +2 to 0 were calculated, in a supercell of 64 atoms whose images lie 10.5 Å apart. There, at one mean-value k-point, away from Γ, VASP relaxed eight defect structures with PBEsol, and then, with r²SCAN, the best at each charge that the defect held. A relaxation stops, often at its first step in the second functional, once it is predicted to gain under 4 meV more in the first or 8 meV in the second, and that gain is counted. One that runs out of steps may have up to 50 meV left. The size correction (after Kumagai and Oba) uses a static permittivity of 16.8 to 19.1 by axis. Of three sites it is on the one that is lowest at a charge of +2, by 0.21 and 0.31 eV in PBEsol. Its other charges were started only there, and on another site its levels may differ. Of the four sites that S has, only three were calculated.", "VASP then ran DD-RSH-CAM on three of the defect's structures and on the perfect cell, with the atoms held. Those are the states that were stable in r²SCAN or might become so, and the hybrid hasn't tested any other charge. The valence-band top is the perfect cell's highest level, moved by r²SCAN's step from its k-point to the true top, and the gap of 2.2 eV is DD-RSH-CAM's by our DFT code. These values leave out spin–orbit coupling, which narrows the ground state's gap by 0.05 eV. The 4f electrons of Er are held in the core, so any band edge, level or trapping that they would bring is left out. DD-RSH-CAM's share of exact exchange falls from 100% at short range to 12% at long range, which is the inverse of the crystal's electronic permittivity, and is half way between at 0.4 Å. Where a band edge is made of d levels whose shell isn't full, DD-RSH-CAM's gap can be far too wide: by 1 to 3 eV in the monoxides from MnO to NiO (Liu et al., 2020, J. Phys.: Condens. Matter 32, 015502). In our tests it is 0.7 eV too wide in TiO₂, whose shell is empty, and in LiCoO₂, whose cobalt has no moment, it is 6.5 eV where HSE06 gives 4.2.", "Its levels in DD-RSH-CAM aren't settled, since at a charge of 0 a carrier has a wide orbital, which in so small a cell gains up to 0.2 eV too much by exchange with itself.", "Counting from the valence-band top, the study from r²SCAN's energies, in HSE06's gap of 2.1 eV, has (+2/+1) at 1.70 eV; (+1/0) not settled. That puts (+2/+1) 0.38 eV below HSE06's conduction-band bottom.", "These further numbers aren't settled. By DD-RSH-CAM's own states, at +2, +1 and 0, (+2/+1) lies 0.39 eV below the conduction-band bottom, and (+1/0) lies 0.17 eV below the conduction-band bottom. The energy of so spread an electron depends on the cell. At its one k-point, the perfect crystal's lowest empty level lies 0.20 eV above the conduction-band bottom, and the electron gains up to 0.21 eV by exchange with itself."]}, "run_times": {"this_property": ["Our DFT code, r²SCAN DFPT permittivity and Born charges with their ground state (32 atoms, 24 k-points, 144-point k-mesh for the field's response in a reduced basis): 6.5 min on 16 vCPUs (AMD EPYC).", "Our DFT code, RPA@r²SCAN dielectric matrix at one q-point with its ground state (32 atoms, 2 k-points, 2,647 empty bands, 100 eV screening cutoff): 6.9 min on 16 vCPUs (Intel Xeon).", "Our DFT code, DD-RSH-CAM single point (32 atoms, 18 k-points): 3.4 min on 32 vCPUs (Intel Xeon).", "Our DFT code, r²SCAN single point (32 atoms, 18 k-points): 33 s on 4 vCPUs (Intel Xeon).", "Our DFT code, HSE06 single point (32 atoms, 18 k-points): 3.0 min on 32 vCPUs (Intel Xeon).", "Our DFT code, r²SCAN single point with band energies (32 atoms, 32 k-points, bands at 4 k-points): 16 s on 16 vCPUs (AMD EPYC).", "Our DFT code, r²SCAN DFPT Γ-point phonons, permittivity and Born charges with their ground state (32 atoms, 24 k-points, 144-point k-mesh for the field's response in a reduced basis): 31 min on 16 vCPUs (AMD EPYC).", "pydefect, finite-size charge corrections, 9 runs: 2 to 3 s each on 4 vCPUs (AMD EPYC), summing to 22 s.", "Its runs, timed or not, include those on the perfect crystal, and the semilocal search for the defect's structures."]}}